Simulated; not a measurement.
{"formula": "SrCa8Ag6", "space_group": "R-3", "property": "electric field gradients and quadrupole couplings", "method": {"name": "r²SCAN", "program": "dft", "known_error": "In our tests on 74 crystals, 83 quadrupole couplings of various elements lay typically 10% from the measured ones, and within 25% four times in five, though small ones can be far off."}, "notes": ["The gradients are for atoms at rest. Vzz is the tensor's principal value of largest size. A coupling is the size of eQVzz/h, for the isotope's tabulated quadrupole moment Q (Stone, IAEA, INDC(NDS)-0833, 2021). A site's number counts its element's sites in the structure's order."], "caution": "Some of these results are doubtful; see the notes after them.", "values": {"sites": {"Sr": {"Vzz_1e21_V_per_m2": 4.6, "asymmetry": 0.0, "isotope": "87Sr", "quadrupole_coupling_size_MHz": 33.9, "highest_NQR_line_MHz": 5.65}, "Ca1": {"Vzz_1e21_V_per_m2": 2.78, "asymmetry": 0.0, "Vzz_axis": "along c", "isotope": "43Ca", "quadrupole_coupling_size_MHz": 2.75, "highest_NQR_line_MHz": 0.589}, "Ca2": {"Vzz_1e21_V_per_m2": -1.54, "asymmetry": 0.16, "Vzz_axis": "towards a neighbouring Ag", "isotope": "43Ca", "quadrupole_coupling_size_MHz": 1.52, "highest_NQR_line_MHz": 0.324}, "Ag": {"Vzz_1e21_V_per_m2": 2.89, "asymmetry": 0.38}}}, "structure": {"cell": {"a": 9.117, "c": 19.024}, "sites": [["Sr", "3a", 0, 0, 0], ["Ca", "6c", 0, 0, 0.3366], ["Ca", "18f", 0.0058, 0.3441, 0.8874], ["Ag", "18f", 0.0002, 0.3383, 0.0534]], "relaxed_in": "r²SCAN", "starting_structure": "a calculated one from the Alexandria database"}, "ground_state": {"method": "r²SCAN", "program": "dft", "energy_above_hull_meV_per_atom": 83, "magnetic_order": "none"}, "notes_on_the_results": {"notes": ["At Sr and Ag, a coarser mesh of k-points may change the gradient by up to a quarter, or by 0.04 × 10²¹ V/m² where it is small."]}, "run_times": {"this_property": ["r²SCAN single point with electric field gradients, 2 runs (15 atoms): 15 s (484 k-points) and 20 s (6×6×6 k-mesh) on 16 vCPUs."]}}